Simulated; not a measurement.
{"formula": "LiIn5Se8", "space_group": "P-42m", "property": "orbital make-up of the electronic states", "method": {"name": "r²SCAN+rVV10, with Löwdin's projections of the states", "program": "our DFT code", "known_error": "In our tests on 61 crystals, our DFT code and VASP agreed within 0.05 eV on a centre and 1 point on a share nine times in ten, but another choice of orbitals often changes a share by 10 to 60% of itself, and typically moves a centre by 0.1 eV, or by 0.3 for an early metal's d and 0.7 for a metal's p."}, "notes": ["Our DFT code projects the states on free atoms' orbitals, made orthogonal by Löwdin's method, and our own script averages over energy, so counts and shares are approximate.", "A shell's centre is the mean energy of the middle 80% of its filled states, over all its element's atoms, and its marks are the means around their 10% and 90% points. Its count includes its share of the bonds, so a formally empty shell has one too.", "Energies are from the valence-band top, and states are counted down to −17 eV. A shell may have gaps between its marks, so its centre is a mean and needn't be a level. Weight in a distant band can pull a mark far out, and the centre too.", "The shares of the highest filled and the lowest empty state are means over any states that are degenerate with them. Those within 0.3 eV can differ, since a flatter band nearby can outweigh that state.", "The rest of the states lies in shells that aren't named, such as most elements' outer s, or in no orbital, as between the atoms. Most metals' empty p shells aren't projected on, so their neighbours' counts and shares take in part of that weight.", "These states are calculated without spin–orbit coupling, which would split In 5p and Se 4p.", "The remaining notes are on the crystal's structure and ground state.", "The gap in r²SCAN+rVV10 is typically 20 to 30% too narrow, by our tests."], "structure": {"cell": {"a": 5.787, "c": 11.711}, "sites": [["Li", "1a", 0, 0, 0], ["In", "1b", 0.5, 0.5, 0.5], ["In", "4m", 0, 0.5, 0.2427], ["Se", "4n", 0.2261, 0.2261, 0.3866], ["Se", "4n", 0.2655, 0.2655, 0.887]], "relaxed_in": "r²SCAN+rVV10", "starting_structure": "a calculated one, made by putting other elements into a structure from the Materials Project or the Crystallography Open Database and relaxing it with the learned potential PET-OMat"}, "values": {"filled_shells": {"In 5s": {"electrons_per_atom": 1.0, "centre_eV": -5.85, "lower_mark_eV": -12.2, "upper_mark_eV": -3.7}, "In 5p": {"electrons_per_atom": 1.6, "centre_eV": null, "lower_mark_eV": null, "upper_mark_eV": -1.4}, "Se 4p": {"electrons_per_atom": 4.6, "centre_eV": -2.12, "lower_mark_eV": -4.9, "upper_mark_eV": -0.6}}, "shares_within_0.3_eV_of_the_valence_band_top_percent": {"Se 4p": 95, "In 5p": 2, "the rest": 3}, "shares_within_0.3_eV_of_the_conduction_band_bottom_percent": {"In 5s": 38, "Se 4p": 37, "In 5p": 3, "the rest": 22}, "shares_of_the_highest_filled_state_percent": {"Se 4p": 97, "In 5s": 1, "the rest": 2}, "shares_of_the_lowest_empty_state_percent": {"In 5s": 42, "Se 4p": 33, "In 5p": 1, "the rest": 25}}, "ground_state": {"method": "r²SCAN+rVV10", "program": "our DFT code", "energy_above_hull_meV_per_atom": 11, "magnetic_order": "none"}, "notes_on_the_results": {"notes": ["Part of In 5p lies far down, among the s bands, which pull its lower mark down to −12.6 eV, and can pull its centre too, which comes out at −4.91 eV, so neither is given as a value.", "The remaining notes are on the crystal's structure and ground state.", "The crystal lies 11 meV per atom above another structure of this formula, one from Alexandria in space group F-43m."]}, "run_times": {"this_property": ["Our DFT code, r²SCAN+rVV10 single point with density of states (14 atoms, 75 k-points, 500-point k-mesh for the density of states): 27 s on 16 vCPUs (AMD EPYC)."]}}